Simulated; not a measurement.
{"formula": "Mo2Zn9Al3", "space_group": "P-3m1", "property": "electric field gradients and quadrupole couplings", "method": {"name": "r²SCAN", "program": "dft", "known_error": "In our tests on 74 crystals, 83 quadrupole couplings of various elements lay typically 10% from the measured ones, and within 25% four times in five, though small ones can be far off."}, "notes": ["The gradients are for atoms at rest. Vzz is the tensor's principal value of largest size. A coupling is the size of eQVzz/h, for the isotope's tabulated quadrupole moment Q (Stone, IAEA, INDC(NDS)-0833, 2021). A site's number counts its element's sites in the structure's order."], "caution": "Some of these results are doubtful; see the notes after them.", "structure": {"cell": {"a": 5.428, "c": 8.695}, "sites": [["Mo", "2d", "1/3", "2/3", 0.2591], ["Zn", "3e", 0.5, 0, 0], ["Zn", "6i", 0.1606, 0.8394, 0.7569], ["Al", "3f", 0.5, 0, 0.5]], "relaxed_in": "r²SCAN", "starting_structure": "a calculated one, made by putting other elements into a structure from the Materials Project or the Crystallography Open Database and relaxing it with the learned potential PET-OMat"}, "values": {"sites": {"Mo": {"Vzz_1e21_V_per_m2": -0.26, "asymmetry": 0.0, "isotope": "95Mo", "quadrupole_coupling_size_MHz": 0.137, "highest_NQR_line_MHz": 0.041}, "Zn1": {"Vzz_1e21_V_per_m2": -9.33, "asymmetry": 0.58, "isotope": "67Zn", "quadrupole_coupling_size_MHz": 27.5, "highest_NQR_line_MHz": 7.81}, "Zn2": {"Vzz_1e21_V_per_m2": -9.17, "asymmetry": 0.08, "isotope": "67Zn", "quadrupole_coupling_size_MHz": 27.0, "highest_NQR_line_MHz": 8.1}, "Al": {"Vzz_1e21_V_per_m2": -5.15, "asymmetry": 0.37, "Vzz_axis": "towards a neighbouring Mo", "isotope": "27Al", "quadrupole_coupling_size_MHz": 18.3, "highest_NQR_line_MHz": 5.34}}}, "ground_state": {"method": "r²SCAN", "program": "dft", "energy_above_hull_meV_per_atom": 31, "magnetic_order": "none"}, "notes_on_the_results": {"notes": ["By Löwdin's projections, Al's p orbital along the axis of Vzz holds 1.01 electrons, and the two across it 0.76 each on average. These counts move charge from anions to cations, so they compare only between sites with like neighbours, and to about 0.03 electron. In our tests such counts followed large changes of a gradient, but not always those of about 10%.", "At Mo, Zn1 and Zn2, a coarser mesh of k-points may change the gradient by up to a quarter, or by 0.04 × 10²¹ V/m² where it is small."]}, "run_times": {"this_property": ["r²SCAN single point with electric field gradients (14 atoms, 972 k-points): 14 s on 16 vCPUs (AMD EPYC).", "r²SCAN single point with electric field gradients (14 atoms, 450 k-points): 26 s on 4 vCPUs (AMD EPYC).", "r²SCAN single point (14 atoms, 450 k-points): 35 s on 4 vCPUs (AMD EPYC).", "Together these used 7.8 vCPU-minutes."]}}